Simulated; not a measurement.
{"subject": "Diffusion of one W adatom on bare TiN(111), ending in Ti", "series": ["Adatoms on bare TiN(111), ending in Ti, in which the adatom changes", "W adatoms on bare faces of compounds and semiconductors, in which the substrate changes"], "substrate": "The cell has Ti₄₈N₃₆O₁₂ and one adatom, in 10.35 × 10.35 Å at 120°, and is 23.7 Å high. The slab was cut from the bulk crystal, with 7 atomic layers, of which 4 are Ti. The lowest 3 are held at the bulk's places. A held layer of O covers its back. Its lattice constants are r²SCAN+rVV10's. This slab's lowest state is magnetic in r²SCAN+rVV10, and more weakly so in RPBE, which wasn't checked against a measurement. In rev-vdW-DF2 the slab's moments of over 0.3 μB are all parallel. The clean slab was relaxed in each semilocal method, also from one random shake, which found nothing lower by over 0.02 eV.", "method": {"rev-vdW-DF2": "Plane-wave PAW in the DFT code, with a cutoff of 510 eV (the middle of a smooth one), 3 × 3 k-points centred on Γ, Gaussian smearing of 0.15 eV extrapolated to zero, and a dipole correction. Spin is collinear, with a free moment. Each site and saddle is converged to 0.03 eV/Å on DFT's own forces, and each saddle's DFT curvature along its path is negative or nearly zero, unless a doubt says otherwise. Forces had an SCF tolerance of 1e-6 eV an atom, which is looser than the default. Each energy had the default, and the program's search for lower electronic states. In a magnetic slab that search keeps the order of the slab's moments.", "r²SCAN+rVV10": "Converged in the same way in the same cell, with a cutoff of 570 eV. rev-vdW-DF2's points didn't give its barriers, so it had a search of its own, from those paths.", "RPBE": "Converged in the same way in the same cell, with a cutoff of 510 eV. Its points began at rev-vdW-DF2's, and it had no search of its own for other sites or paths.", "search": "The learned potential PET-MAD-S v1.6.0, corrected to this case's 16 rev-vdW-DF2 points, proposed the structures. From 6 unlike places it found 2 sites and traced 2 paths between sites. Exchange with the surface's atoms isn't covered. Every energy here is DFT's, but which sites a saddle joins, and the stability of each point in other directions, rest on that corrected potential.", "left_out": "The energies have no zero-point or thermal part, and no spin–orbit coupling. The cell is neutral, and the surface has no defects but those named."}, "known_errors": ["Against 87 measured barriers on flat faces, mostly of metals, r²SCAN+rVV10's median error is 26% (0.08 eV), more often too high than too low, which misses our mark of 20%. Between cases that share an adatom or a substrate and differ by over 0.1 eV, it has the right order in 169 of 186 pairs, with a mean error of 47% of the mean difference. The measurements have errors too, and those of different laboratories sometimes differ severalfold. Only 9 of them aren't on metals (Ge(001), Si(001), TiO2(110), graphene), and there the median error is 31% (0.09 eV), or 26% in PBEsol.", "Against 26 measured adsorption energies of metal atoms, nearly all on metals, r²SCAN+rVV10's median error is 26% (0.53 eV; always guessing the measured median gives 15%), and it binds too strongly in 21. That misses our mark of 10%.", "A harder search from other starts, begun on another potential, was made for 19 random cases of this sort (4 slower ones, on the less symmetric faces above all, had not ended, and may do worse). It changed 1 of 18 barriers by over 0.03 eV (+0.12 eV), and 3 more had a value in only one of the searches. Rearranged structures are only met by chance, and it met one over 0.1 eV below the usual search's lowest in 4 of those cases. In one its lowest site was 0.1 eV (3%) lower.", "Thicker or wider slabs of this sort weren't tried with an adatom."], "meanings": "An adsorption energy is from the clean slab and the free atom, and is negative where the atom binds. A barrier for hopping is the highest saddle on the lowest route that was found from the adatom's lowest site to a copy of it, less that site's energy. A structure counts as rearranged, and not as a site, if an atom of the slab has left its place, or if the adatom lies over 2 Å below where it would touch the slab from above (by covalent radii).", "doubts": ["Some of these results are doubtful; see the notes after them."], "energies_eV": {"barrier for hopping, in the easiest direction": {"rev-vdW-DF2": 0.233, "RPBE": 0.223}, "adsorption energy": {"rev-vdW-DF2": -6.159, "r²SCAN+rVV10": -5.404, "RPBE": -5.095}}, "not_found": ["r²SCAN+rVV10 has no barrier for hopping in the easiest direction, as it didn't converge on a saddle at the top of the path."], "agreement_between_methods": ["The barrier for hopping spans 0.010 eV among these 2 methods, or 4% of their mean size.", "The adsorption energy spans 1.064 eV among these 3 methods, or 19% of their mean size.", "They agree on the sign of each energy that more than one of them gives."], "rates_per_second": {"about": "At 25, 100, 250 and 400 °C, for crossing one copy of that saddle from the site that its barrier counts from, by transition-state theory with no tunnelling or recrossing. Every method takes rev-vdW-DF2's prefactors, which treat the adatom alone, on a held slab, as a quantum harmonic oscillator. The prefactors haven't been checked against measurements, and an error of 0.1 eV in a barrier changes a rate 49-fold at 25 °C and 5.6-fold at 400 °C.", "hopping, in the easiest direction": {"prefactor": "1.8e12, 1.8e12, 1.8e12, 1.8e12 (from vibrations of 1.8, 1.8 and 4.8 THz at the site, and 1.9 and 4.6 THz across the saddle)", "rev-vdW-DF2": "2.1e8, 1.3e9, 1.0e10, 3.2e10", "RPBE": "3.0e8, 1.7e9, 1.3e10, 3.8e10", "fastest_over_slowest": "1.5, 1.4, 1.2, 1.2"}}, "routes_in_rev-vdW-DF2": {"barrier for hopping, in the easiest direction": "Routes of this height span the whole plane. On the corrected potential one of them has 2 moves, of 1.7 and 1.6 Å, and advances by (-2.6, 1.5) Å."}, "sites_and_saddles_in_rev-vdW-DF2": {"lowest site": {"nearest_neighbours_A": "3 Ti at 2.49", "height_over_the_clean_slab's_outermost_atom_A": 1.86, "most_displaced_atom_of_the_slab": "Ti, by 0.08 Å", "adatom's_Bader_charge_e": -0.9, "adatom's_Hirshfeld_moment_muB_along_the_top_layer's": -0.44, "change_in_the_work_function_eV": -0.23, "atoms_around_the_adatom_A": "W 0.00 0.00 0.00; Ti 0.82 1.43 -1.87; Ti 0.82 -1.43 -1.87; Ti -1.65 0.00 -1.87; N 1.72 0.00 -3.03; N -0.86 1.49 -3.03; N -0.86 -1.49 -3.03; Ti 3.40 0.00 -1.83; Ti -1.70 2.94 -1.83; Ti -1.70 -2.95 -1.83"}, "saddle of the hop": {"energy_over_the_lowest_site_eV": 0.233, "nearest_neighbours_A": "2 Ti at 2.43, 1 Ti at 2.74", "height_over_the_clean_slab's_outermost_atom_A": 1.85, "most_displaced_atom_of_the_slab": "N, by 0.14 Å", "adatom's_Bader_charge_e": -0.93, "adatom's_Hirshfeld_moment_muB_along_the_top_layer's": -0.3, "change_in_the_work_function_eV": -0.23, "adatom's_rough_share_of_the_motion_along_the_path": 0.95, "atoms_around_the_adatom_A": "W 0.00 0.00 0.00; Ti -0.41 -1.45 -1.90; Ti -0.41 1.45 -1.90; Ti 2.06 0.00 -1.81; N 0.44 0.00 -3.10; Ti -2.94 0.00 -1.79; N -2.18 -1.48 -2.97; N -2.18 1.49 -2.97; Ti 2.15 -2.98 -1.84; Ti 2.15 2.98 -1.84"}, "other site 1": {"energy_over_the_lowest_site_eV": 0.21, "nearest_neighbours_A": "1 Ti at 2.49, 1 Ti at 2.51, 1 Ti at 2.52", "height_over_the_clean_slab's_outermost_atom_A": 1.84, "most_displaced_atom_of_the_slab": "N, by 0.14 Å", "adatom's_Bader_charge_e": -0.93, "adatom's_Hirshfeld_moment_muB_along_the_top_layer's": -0.16, "change_in_the_work_function_eV": -0.23, "atoms_around_the_adatom_A": "W 0.00 0.00 0.00; Ti 1.63 -0.01 -1.88; Ti -0.87 1.43 -1.87; Ti -0.87 -1.45 -1.87; N -0.04 -0.01 -3.09; Ti 1.67 2.96 -1.82; Ti 1.67 -2.97 -1.82; Ti -3.47 -0.01 -1.83; N 2.55 1.52 -2.95; N 2.55 -1.53 -2.95"}}, "in_the_other_searches": {"r²SCAN+rVV10": {"lowest site": {"nearest_neighbours_A": "2 Ti at 2.47, 1 Ti at 2.59", "size_of_the_adatom's_moment_muB": 1.15}}}, "clean_surface": {"work_function_eV": {"rev-vdW-DF2": 4.71, "r²SCAN+rVV10": 4.57, "RPBE": 4.34}, "top_layer's_d_band_centre_from_the_Fermi_level_eV": {"rev-vdW-DF2": {"Ti": 1.06}}, "largest_Hirshfeld_moment_of_an_atom_muB": {"rev-vdW-DF2": 0.62, "r²SCAN+rVV10": 0.79, "RPBE": 0.7}}, "free_atom": {"moment_muB": {"rev-vdW-DF2": 6.0, "r²SCAN+rVV10": 6.0, "RPBE": 6.0}, "note": "Each is that method's lowest state, while the real atom has 4 unpaired electrons (by ASE's table)."}, "notes_on_the_results": {"doubts": ["For the lowest site, saddle of the hop and other site 1, the program warned in rev-vdW-DF2 that it couldn't confirm the electronic state as the lowest.", "For the lowest site, saddle of the hop and other site 1, the program warned in RPBE that it couldn't confirm the electronic state as the lowest."]}, "run_times": ["r²SCAN+rVV10 relaxation of a clean slab (96 atoms): 1,383 s on 16 vCPUs (AMD EPYC).", "rev-vdW-DF2 relaxation of a clean slab, 2 runs (96 atoms): 55 to 459 s each on 16 vCPUs (AMD EPYC).", "search for sites and paths on the learned potential PET-MAD-S v1.6.0 (97 atoms): 94 s on 8 vCPUs (AMD EPYC).", "rev-vdW-DF2 single points that steer the search in the DFT code, 3 runs (97 atoms): 314 to 1,806 s each on 16 vCPUs (AMD EPYC, Intel Xeon).", "search for sites and paths on the learned potential PET-MAD-S v1.6.0, corrected to the DFT points so far, 5 runs (97 atoms): 151 to 261 s each on 8 vCPUs (AMD EPYC).", "rev-vdW-DF2 points that settle a minimum, and its search for lower states, in the DFT code, 2 runs (97 atoms): 2,665 to 2,928 s each on 16 vCPUs (AMD EPYC 9755, Intel Xeon).", "rev-vdW-DF2 points that settle a saddle, and its search for lower states, in the DFT code (97 atoms): 1,665 s on 16 vCPUs (Intel Xeon).", "rev-vdW-DF2 single point of a clean slab, with the search for lower states, in the DFT code (96 atoms): 538 s on 16 vCPUs (AMD EPYC).", "rev-vdW-DF2 states of a free atom in the DFT code (1 atoms): 27 s on 8 vCPUs (AMD EPYC).", "rev-vdW-DF2 single points for the adatom's vibrations in the DFT code, 2 runs (97 atoms): 525 to 699 s each on 16 vCPUs (AMD EPYC).", "r²SCAN+rVV10 single point of a clean slab, with the search for lower states, in the DFT code (96 atoms): 1,180 s on 16 vCPUs (AMD EPYC).", "r²SCAN+rVV10 states of a free atom in the DFT code (1 atoms): 43 s on 8 vCPUs (AMD EPYC).", "r²SCAN+rVV10 points that settle a minimum, and its search for lower states, in the DFT code, 2 runs (97 atoms): 1,691 to 3,935 s each on 32 vCPUs (AMD EPYC, AMD EPYC 9755).", "r²SCAN+rVV10 points that settle a saddle, and its search for lower states, in the DFT code (97 atoms): 7,890 s on 32 vCPUs (Intel Xeon).", "r²SCAN+rVV10 single points that steer the search in the DFT code (97 atoms): 1,618 s on 16 vCPUs (Intel Xeon).", "r²SCAN+rVV10 points that settle a saddle, and its search for lower states, in the DFT code, 2 runs (97 atoms): 10,536 to 15,022 s each on 16 vCPUs (AMD EPYC, Intel Xeon).", "RPBE relaxation of a clean slab, 2 runs (96 atoms): 45 to 466 s each on 16 vCPUs (AMD EPYC).", "RPBE single point of a clean slab, with the search for lower states, in the DFT code (96 atoms): 516 s on 16 vCPUs (AMD EPYC).", "RPBE states of a free atom in the DFT code (1 atoms): 16 s on 8 vCPUs (AMD EPYC).", "RPBE points that settle a minimum, and its search for lower states, in the DFT code, 2 runs (97 atoms): 1,665 to 2,058 s each on 16 vCPUs (Intel Xeon, Intel Xeon 6975P-C).", "RPBE points that settle a saddle, and its search for lower states, in the DFT code (97 atoms): 3,542 s on 16 vCPUs (AMD EPYC 9755)."]}